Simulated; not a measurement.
{"title": "A matched pair for the selective deposition of HfO₂: Hf(NMe₂)₄, with SiMe₃(OMe) as the inhibitor, on W(110) and on HfO₂", "precursor": "Hf(NMe₂)₄ [tetrakis(dimethylamido)hafnium]", "inhibitor": "SiMe₃(OMe) [methoxytrimethylsilane]", "co-reactant": "H₂O [water]", "series": ["Selective deposition: Hf(NMe₂)₄ [tetrakis(dimethylamido)hafnium], after each inhibitor, on two surfaces. The first is bare W(110), and the second is amorphous HfO₂ with 6.7 OH per nm²"], "method": "Plane-wave PAW DFT, on periodic slabs. Learned potentials quenched any glass and proposed the poses and paths, and r²SCAN+rVV10 refined the lowest, so it gives the structures, bond lengths and charges. The other functionals' energies are single points on those structures, with hybrids only where the slab has a gap. A lower pose or path may exist, and only a few sorts of first reaction were searched. On a layer those were up to three sorts at what is left of the surface, and one attack on the inhibitor.", "known_errors": "Such calculations failed our test of whether they predict a measured selectivity. A kinetic rule, which we fixed beforehand, turned their energies into a call of growth on one surface, on the other, or with no selectivity. It was right for 22 of 50 published cases (44%), where always saying “no selectivity” is right for 25. Of the 25 selective cases it got 6 and had 3 backwards, and it called 9 of the other 25 selective. Where all the functionals agreed it was right for 19 of 38. On 24 further cases it got 11, as does that same guess. This tests the slabs, the energies and that rule together, and says nothing of any one energy's accuracy. The simpler comparisons of rates that are given here weren't tested themselves, and neither they nor the methods' agreement should be read as a forecast of whether or where a film grows. Each surface is one small, ideal patch, which is taken to stay as it is. A rate is that of the most reactive site that was found, however scarce, so a face with few such sites can seem as reactive as one with many. Steps, grain boundaries, dirt, later reactions, the precursor's decomposition in the gas and the growth of nuclei are left out, so a ratio of first steps' rates isn't a film's selectivity. This method's transition states missed our check against measurements: r²SCAN+rVV10 put 18 of 19, mostly of small molecules on silicon and metals, lower against the gas than experiments do, and was off by 0.38 eV on average (76% of their mean size, or 3.7 decades in a rate at 250 °C), and rev-vdW-DF2 by 0.30 eV (59%). A second check judged r²SCAN+rVV10's mean errors by pass marks that we fixed beforehand. Its measurements are mostly of small molecules, and its desorptions mostly of weakly bound ones, near 200 K. The 55 free-energy barriers to desorption from metals were 22% off, mostly too high, which passes, but is no better than guessing one value for all (rev-vdW-DF2 was 30% off, mostly too low, and misses). Without Au and Ag r²SCAN+rVV10's error is 32%, which would miss. The 31 on bare oxides and graphite were 18% off, which passes (rev-vdW-DF2 was 29% off, and misses). The 20 prefactors of desorption were 1.5 decades off, mostly too high, which only just passes, but is no better than guessing one value for all. The 16 free-energy barriers to a first reaction on metals were 26% off, mostly too low, which misses (rev-vdW-DF2 was 26% off, mostly too low, and misses). The 14 free-energy barriers to a layer's decomposition on metals were 51% off, mostly too high, which misses, and is no better than guessing one value for all (rev-vdW-DF2 was 50% off, and misses). The worst was four times too high, in a perfect layer that left its fragments no free site, and 3 more layers gave no value. The 10 chances that a precursor reacts at a collision were 4.2 decades off, too high in 8, which misses, and is no better than guessing one value for all (rev-vdW-DF2 was 4.0 decades off, too high in 8, and misses). About half of those references are our estimates from the dose that saturates a face, whereas the calculation is for its best site. The 12 chances that H₂ or CH₄ reacts at a collision with a metal were 1.6 decades off, too high in 12, which passes (rev-vdW-DF2 was 1.0 decades off, too high in 10, and passes). The 43 full layers' densities were 27% off, which misses. On metals the outcome was right for 42 of 43 molecules that react on heating, and 18 of 27 that leave whole, which misses. Another 5 of its slowest cases hadn't ended. No rate was checked for a precursor of Mo, Ru or Hf, on a native oxide, or for any precursor on a layer.", "definitions": "Energies are electronic ones, in eV, with no zero-point term. A binding energy, a top and a reaction energy count from the surface and the molecule apart, and are negative where they lie lower. A reaction's top is its highest saddle, or what stands in for one, and its products may lie higher still. Its barrier is that top above the whole molecule's bound state, as it's given. No barrier was searched between that state and the gas or a path's start, so the desorption barrier is taken as the binding's size. A reaction's values are those of the site where its path was followed, and its product may lie lower at another. A table of the fastest reaction's rates takes each method's own fastest at each temperature. But on a layer each reaction's way in from the gas was followed too, and gives the top where it's the harder step. A layer's loss counts from the intact layer, with any co-reactant apart. It's that of one of the better-held molecules, so a weaker one may go sooner, and the last ones later. A method that has no value for it is given r²SCAN+rVV10's in the fates. Those and the uptakes are a freshly dosed layer's, before any co-reactant. A star marks what is bound to the surface, and ·H a molecule or ligand that has taken up a hydrogen.", "rates": {"about": "Rates are by transition-state theory, from each named method's energies on r²SCAN+rVV10's structures, with a value for each temperature. The spread is the range of the methods' logarithms. rev-vdW-DF2 and optB88-vdW are close kin, so their agreement shows little. Gases are ideal, with their translation, rigid rotation, symmetry number and spin. Calculated vibrations are r²SCAN+rVV10's harmonic ones, of the whole molecule and of the surface's light atoms that it engages. A small imaginary one counts as real, and any under 50 cm⁻¹ is raised to that. Estimated vibrations come from a rule of ours, which turns a gas's rigid motions into soft vibrations and is fitted to calculated ones, so their prefactors are only typical ones. On 919 calculated states, most of them outside that fit, it misses the free energy's thermal part by 12% on average (about 13-fold in a rate at 280 °C), and by far more with bulky ligands, so it's shifted to match a like calculated state where there is one. For a bulky precursor that is bonded or reacting on an insulator's layer, that shift instead comes from fits of ours to how tightly its structure is held, made on about 4,000 calculated states. With each face left out in turn, they miss those states' thermal part by 5% on average (about threefold in a rate at 250 °C). They're less sure in the most crowded states, and at a top that is no saddle. On a conductor's layer the same fits are used, and are less sure, since they were made on insulators. They're corrected there by half of their mean miss on the clean face, for that precursor or else for others. Every site is taken to cover 0.2 nm², to match the calculated one, to ignore its neighbours and to trap each molecule that strikes it while it's empty. Desorption follows from that by detailed balance. “At once” marks a constant over kT/h, about 10¹³ s⁻¹, where this theory fails and no spread is given. A reaction's rate is how fast an unreacted site is converted for good, if that were its only reaction. A product can fall back until its by-product leaves, or until a further step uses it up, which is assumed to take a second. Only the time that a site spends unreacted is counted, so a rate can exceed that step's. A reaction with no barrier, whose product lies below the bound molecule, is taken straight from the gas, with no wait as that molecule, so its rate is an upper limit. A layer's group that leaves as a molecule counts as lost only once it's in the gas. An H atom that splits off an arriving molecule on a metal is assumed not to return. The rate includes the wait for a molecule, so it can't exceed the collisions, and methods that all reach that limit may still differ on the barrier. Tunnelling, other conformers and a weakly bound molecule's free gliding are left out, so the spread isn't the whole error. These are single steps on an ideal face, and not rates of growth.", "celsius": [150, 250, 350], "pressures_Pa": {"inhibitor": 100, "co-reactant": 100}}, "surfaces": {"W(110)": {"is": "bare W(110)", "work_function_eV": {"r²SCAN+rVV10": 4.99}}, "HfO₂": {"is": "amorphous HfO₂ with 6.7 OH per nm²", "note": "This is one patch of 1.2 nm² of one glass, whose sites differ from each other and from other patches'.", "slab's_band_edges_from_the_vacuum_eV": {"r²SCAN+rVV10": {"highest_filled": -5.69, "lowest_empty": -1.4}, "HSE06-D3(BJ)": {"highest_filled": -6.39, "lowest_empty": -1.07}}}}, "precursor_on_the_clean_surfaces": {"W(110)": {"whole_molecule": {"held_by": "3 bonds between its Hf and the face's W and 3 bonds between its N and the face's W", "shortest_distances_Å": {"its Hf to the face's W": 2.97, "its N to the face's W": 2.3}, "its_most_stretched_bond": "Hf–N, by 7%", "bader_charge_of_the_bound_molecule_e": -0.37, "binding_energy_eV": {"r²SCAN+rVV10": -4.02, "rev-vdW-DF2": -3.41, "optB88-vdW": -3.36, "spread": "0.66 eV (16%)"}, "vibrations": "calculated", "desorption": {"log10_rate_constant_per_second": {"r²SCAN+rVV10": [-23.7, -14.6, -8.5], "rev-vdW-DF2": [-16.6, -8.8, -3.6], "optB88-vdW": [-15.9, -8.3, -3.2], "spread": [7.8, 6.3, 5.3]}}}, "fastest_reaction_by_r²SCAN+rVV10_at_250_C": {"equation": "Hf(NMe₂)₄ → C₈H₂₃HfN₄* + H*, by C–H scission", "sort": "scission of one of its C–H bonds", "lengths_at_its_top_Å": {"C–H, parting": 1.48}, "bader_charge_of_the_gas's_atoms_at_its_end_e": -1.24, "reaction_energy_eV": {"r²SCAN+rVV10": -4.89, "rev-vdW-DF2": -4.13, "optB88-vdW": -3.96, "spread": "0.93 eV (19%)"}, "vibrations": "calculated"}, "other_reactions": [{"equation": "Hf(NMe₂)₄ → Hf(NMe₂)₃* + NMe₂*", "doubts": ["Some of these results are doubtful; see the notes after them."], "r²SCAN+rVV10": {"reaction_energy_eV": -4.24}, "notes_on_the_results": {"doubts": ["At 250 °C its product mostly falls back.", "One of its bonds parts where no saddle was located, so its saddle is that of another stage."]}}]}, "HfO₂": {"doubts": ["Some of these results are doubtful; see the notes after them."], "whole_molecule": {"held_by": "1 bond between its Hf and the face's O, 1 bond between its N and the face's Hf and 1 hydrogen bond between its N and the face's H", "shortest_distances_Å": {"its Hf to the face's O": 2.13, "its N to the face's Hf": 2.33, "its N to the face's H": 1.88}, "its_most_stretched_bond": "Hf–N, by 11%", "bader_charge_of_the_bound_molecule_e": 0.07, "binding_energy_eV": {"r²SCAN+rVV10": -2.19, "rev-vdW-DF2": -1.83, "optB88-vdW": -2.14, "HSE06-D3(BJ)": -2.18, "ωB97M-V": -2.24, "spread": "0.41 eV (19%)"}, "vibrations": "calculated", "desorption": {"log10_rate_constant_per_second": {"r²SCAN+rVV10": [-2.5, 2.2, 5.5], "rev-vdW-DF2": [1.7, 5.7, 8.3], "optB88-vdW": [-1.9, 2.7, 5.9], "HSE06-D3(BJ)": [-2.4, 2.3, 5.5], "ωB97M-V": [-3.2, 1.7, 5.0], "spread": [4.9, 4.0, 3.3]}}}, "fastest_reaction_by_r²SCAN+rVV10_at_250_C": {"equation": "O–H* + Hf(NMe₂)₄ → O–Hf(NMe₂)₃* + HNMe₂", "doubts": ["Some of these results are doubtful; see the notes after them."], "sort": "exchange of its NMe₂ with the face's O–H", "lengths_at_its_top_Å": {"O–H, parting": 1.1, "H–N, forming": 1.5, "Hf–O, forming": 2.56}, "desorption_barrier_of_the_by_product_eV": {"r²SCAN+rVV10": 1.08, "rev-vdW-DF2": 0.94, "optB88-vdW": 1.08, "HSE06-D3(BJ)": 0.92, "ωB97M-V": 1.17, "spread": "0.25 eV (23%)"}, "vibrations": "calculated and estimated", "notes_on_the_results": {"doubts": ["Another proposed path, which might be lower, came to nothing in DFT."]}}, "other_reactions": [{"equation": "Hf(NMe₂)₄ → HfC₈H₂₄N₄(H)*, with what it took from the face in brackets", "no_result": "DFT followed it, but its top, its product or its rate was unsound, so its values are left out. As calculated it wasn't clearly faster than those that are given, though it might be."}, {"equation": "Hf(NMe₂)₄ → Hf(NMe₂)₃* + NMe₂*", "no_result": "DFT followed it, but its top, its product or its rate was unsound, so its values are left out. As calculated it wasn't clearly faster than those that are given, though it might be."}], "notes_on_the_results": {"doubts": ["The face has rearranged under the bound molecule, in that 1 of its Hf–O bonds parted. The binding includes that, and no barrier to it was searched for."]}}}, "inhibitor_on_the_clean_surfaces": {"W(110)": {"whole_molecule": {"held_by": "1 bond between its O and the face's W", "shortest_distances_Å": {"its O to the face's W": 2.3}, "its_most_stretched_bond": "Si–O, by 4%", "bader_charge_of_the_bound_molecule_e": -0.08, "binding_energy_eV": {"r²SCAN+rVV10": -1.06, "rev-vdW-DF2": -0.83, "optB88-vdW": -0.88, "spread": "0.23 eV (22%)"}, "vibrations": "calculated", "desorption": {"log10_prefactor_per_second_at_250_C": 18.2, "log10_rate_constant_per_second": {"r²SCAN+rVV10": [6.3, 8.6, 10.1], "rev-vdW-DF2": [9.1, 10.9, 12.0], "optB88-vdW": [8.4, 10.3, 11.6], "spread": [2.8, 2.3, 1.9]}}}, "fastest_reaction_by_r²SCAN+rVV10_at_250_C": {"equation": "SiMe₃(OMe) → C₄H₁₁OSi* + H*, by C–H scission", "doubts": ["Some of these results are doubtful; see the notes after them."], "sort": "scission of one of its C–H bonds", "lengths_at_its_top_Å": {"C–H, parting": 1.42}, "bader_charge_of_the_gas's_atoms_at_its_end_e": -1.11, "reaction_energy_eV": {"r²SCAN+rVV10": -2.31, "rev-vdW-DF2": -1.88, "optB88-vdW": -1.78, "spread": "0.53 eV (23%)"}, "vibrations": "calculated", "log10_prefactor_per_second_at_250_C": 12.4, "notes_on_the_results": {"doubts": ["Its reaction energy is that of a lower form of the product, to which no way was calculated."]}}, "other_reactions": [{"equation": "SiMe₃(OMe) → SiMe₃* + OMe*", "doubts": ["Some of these results are doubtful; see the notes after them."], "r²SCAN+rVV10": {"reaction_energy_eV": -2.23}, "notes_on_the_results": {"doubts": ["Its reaction energy is that of a lower form of the product, to which no way was calculated."]}}]}, "HfO₂": {"whole_molecule": {"held_by": "1 bond between its O and the face's Hf", "shortest_distances_Å": {"its O to the face's Hf": 2.39}, "bader_charge_of_the_bound_molecule_e": 0.01, "binding_energy_eV": {"r²SCAN+rVV10": -1.28, "rev-vdW-DF2": -1.05, "optB88-vdW": -1.32, "HSE06-D3(BJ)": -1.39, "ωB97M-V": -1.41, "spread": "0.36 eV (28%)"}, "vibrations": "calculated", "desorption": {"log10_prefactor_per_second_at_250_C": 18.8, "log10_rate_constant_per_second": {"r²SCAN+rVV10": [4.9, 7.6, 9.4], "rev-vdW-DF2": [7.7, 9.8, 11.2], "optB88-vdW": [4.4, 7.2, 9.0], "HSE06-D3(BJ)": [3.6, 6.5, 8.4], "ωB97M-V": [3.3, 6.3, 8.3], "spread": [4.4, 3.5, 2.9]}}}, "fastest_reaction_by_r²SCAN+rVV10_at_250_C": {"equation": "O–H* + SiMe₃(OMe) → O–SiMe₃* + MeOH", "sort": "exchange of its OMe with the face's O–H", "lengths_at_its_top_Å": {"O–H, parting": 0.96, "Si–O, parting": 2.09, "H–O, forming": 2.33, "Si–O, forming": 1.82}, "desorption_barrier_of_the_by_product_eV": {"r²SCAN+rVV10": 0.81, "rev-vdW-DF2": 0.63, "optB88-vdW": 0.76, "HSE06-D3(BJ)": 0.67, "ωB97M-V": 0.81, "spread": "0.18 eV (22%)"}, "vibrations": "calculated", "log10_prefactor_per_second_at_250_C": 11.8}, "other_reactions": [{"equation": "SiMe₃(OMe) → SiMe₃* + OMe*, with further changes of bonds", "r²SCAN+rVV10": {"reaction_energy_eV": -1.51}, "notes_on_the_results": {"doubts": ["Bonds other than its own changed too, and the energies include that.", "A path with a saddle 0.34 eV lower was passed over, for its poorer product or its other stages."]}}]}}, "inhibitor_layers": {"W(110)": {"form": "a layer of SiC₄H₁₁O from SiMe₃(OMe), held by C–W and O–W bonds (SiMe₃(OMe) → SiC₄H₁₁O* + ½ H₂)", "molecules_in_the_cell": 4, "molecules_per_nm2": 2.7, "height_Å": 5.2, "bonds_to_the_face": {"C–W": {"for_each_molecule": 2.2, "mean_Å": 2.32}, "O–W": {"for_each_molecule": 1.0, "mean_Å": 2.27}, "Si–W": {"for_each_molecule": 0.5, "mean_Å": 2.73}}, "share_of_the_face_hidden_from_above": 0.95, "widest_opening_from_above_Å": 1.2, "widest_opening_with_one_missing_Å": 4.8, "energy_of_adding_the_first_eV": {"r²SCAN+rVV10": -1.34, "rev-vdW-DF2": -1.11}, "loss_by_heat": {"doubts": ["Some of these results are doubtful; see the notes after them."], "reaction_energy_eV": {"r²SCAN+rVV10": -1.74, "rev-vdW-DF2": -1.46, "optB88-vdW": -1.31, "spread": "0.43 eV (25%)"}, "vibrations": "calculated and estimated", "log10_rate_of_crossing_its_top_per_molecule_per_second": {"rev-vdW-DF2": [1.4, 3.6, 5.1], "optB88-vdW": [3.1]}, "notes_on_the_results": {"doubts": ["In C₄H₁₁OSi* → CH₃* + C₃H₈OSi* nothing was followed to the gas. Its products were reached by no joined path, and may still lie far above their lowest places. So the molecule may decompose nearly as fast as it crosses that top.", "Its reaction energy is that of a lower form of the product, to which no way was calculated.", "Of the layer's molecules, 1 broke further as it was packed. Only the others were tried, and the best held of those where the better-held half has none."]}}, "loss_by_H₂O": {"doubts": ["Some of these results are doubtful; see the notes after them."], "reaction_energy_with_the_by_product_in_the_gas_eV": {"r²SCAN+rVV10": -0.44, "rev-vdW-DF2": -0.49, "optB88-vdW": -0.42, "spread": "0.07 eV (16%)"}, "vibrations": "calculated", "log10_rate_per_molecule_per_second": {"r²SCAN+rVV10": [-0.8, -0.5, -0.3], "rev-vdW-DF2": [-1.8, -1.4, -1.1], "optB88-vdW": [-1.5, -1.1, -0.8], "spread": [1.0, 0.9, 0.8]}, "notes_on_the_results": {"doubts": ["The layer is crowded, in that its weakest molecule gains 0.6 eV less than a lone one in r²SCAN+rVV10. Any one molecule's loss can relieve that, so a fast loss may only thin the layer.", "Of the layer's molecules, 1 broke further as it was packed. Only the others were tried, and the best held of those where the better-held half has none."]}}}, "HfO₂": {"height_Å": 3.5, "bonds_to_the_face": {"Si–O": {"for_each_molecule": 1.0, "mean_Å": 1.66}}, "share_of_the_face_hidden_from_above": 0.76, "widest_opening_from_above_Å": 3.6, "widest_opening_with_one_missing_Å": 5.1, "face's_protons_left_in_the_cell": {"O–H": 5}, "energy_of_adding_the_first_eV": {"r²SCAN+rVV10": -0.45, "rev-vdW-DF2": -0.37, "optB88-vdW": -0.48, "HSE06-D3(BJ)": -0.57, "ωB97M-V": -0.49, "spread": "0.20 eV (44%)"}, "loss_by_heat": {"equation": "C₃H₉OSi* + H* → C₃H₁₀OSi", "note": "In r²SCAN+rVV10 its top is crossed far faster than this, and the rate is set by the escape of what leaves.", "reaction_energy_with_the_by_product_adsorbed_eV": {"r²SCAN+rVV10": 0.79, "rev-vdW-DF2": 0.72, "optB88-vdW": 0.72, "HSE06-D3(BJ)": 0.78, "ωB97M-V": 0.82, "spread": "0.10 eV (13%)"}, "reaction_energy_with_the_by_product_in_the_gas_eV": {"r²SCAN+rVV10": 2.28, "rev-vdW-DF2": 2.01, "optB88-vdW": 2.25, "HSE06-D3(BJ)": 2.31, "ωB97M-V": 2.36, "spread": "0.35 eV (15%)"}, "vibrations": "calculated", "log10_rate_per_molecule_per_second": {"r²SCAN+rVV10": [-7.8, -2.9, 0.5], "rev-vdW-DF2": [-4.7, -0.3, 2.6], "optB88-vdW": [-7.5, -2.6, 0.7], "HSE06-D3(BJ)": [-8.2, -3.1, 0.2], "ωB97M-V": [-8.8, -3.6, -0.2], "spread": [4.1, 3.3, 2.8]}}, "loss_by_H₂O": {"equation": "C₃H₉OSi* + H₂O → C₃H₁₀OSi + OH*", "reaction_energy_with_the_by_product_in_the_gas_eV": {"r²SCAN+rVV10": 0.47, "rev-vdW-DF2": 0.45, "optB88-vdW": 0.59, "HSE06-D3(BJ)": 0.62, "ωB97M-V": 0.55, "spread": "0.17 eV (36%)"}, "vibrations": "calculated", "log10_rate_per_molecule_per_second": {"r²SCAN+rVV10": [0.5, 1.0, 1.0], "rev-vdW-DF2": [0.1, 0.3, 0.5], "optB88-vdW": [0.1, 0.5, 0.6], "HSE06-D3(BJ)": [-0.7, -0.3, -0.1], "ωB97M-V": [-0.5, 0.2, 0.4], "spread": [1.2, 1.3, 1.1]}}}}, "precursor_on_a_full_layer": {"W(110)": {"note": "These take the layer as given, though r²SCAN+rVV10 doesn't show it to stay at 150 or 250 or 350 °C.", "cell": "1.48 nm², with 152 atoms in the slab and its layer, 2×2 k-points and a cutoff of 540 eV", "whole_molecule": {"held_by": "no bond or hydrogen bond, going by distances", "shortest_distances_Å": {"its Hf to an inhibitor's H": 3.02}, "height_of_its_Hf_above_the_undisturbed_layer's_highest_heavy_atom_Å": 2.7, "bader_charge_of_the_bound_molecule_e": 0.0, "binding_energy_eV": {"r²SCAN+rVV10": -0.66, "rev-vdW-DF2": -0.51, "optB88-vdW": -0.8, "spread": "0.29 eV (44%)"}, "vibrations": "estimated", "desorption": {"log10_rate_constant_per_second": {"r²SCAN+rVV10": [12.5, "at once", "at once"], "rev-vdW-DF2": ["at once", "at once", "at once"], "optB88-vdW": [10.9, 12.5, "at once"]}}}, "fastest_reaction_by_r²SCAN+rVV10_at_250_C": {"equation": "Hf(NMe₂)₄ → C₈H₂₃HfN₄* + H*, by C–H scission", "doubts": ["Some of these results are doubtful; see the notes after them."], "sort": "scission of one of its C–H bonds", "lengths_at_its_top_Å": {"C–H, parting": 1.69}, "reaction_energy_eV": {"r²SCAN+rVV10": 0.1, "rev-vdW-DF2": 0.47, "optB88-vdW": 0.21, "spread": "0.37 eV (370%)"}, "vibrations": "estimated", "log10_prefactor_per_second_at_250_C": 10.2, "notes_on_the_results": {"doubts": ["By r²SCAN+rVV10 at 250 °C its H could return within a second, so its rate holds only if that H is carried off.", "Its saddle wasn't followed down to the reactants and the products."]}}, "other_reactions": [{"equation": "Hf(NMe₂)₄ → Hf(NMe₂)₃* + NMe₂*", "doubts": ["Some of these results are doubtful; see the notes after them."], "r²SCAN+rVV10": {"reaction_energy_eV": 0.18}, "notes_on_the_results": {"doubts": ["Its saddle wasn't followed down to the reactants and the products.", "The search took the layer to a lower form. Relaxed alone in r²SCAN+rVV10, it lies 0.06 eV lower for the reaction's top, and that energy counts from it. No barrier to the layer's change was calculated.", "The search moved inhibitors by up to 2.2 Å across the face, and the energies include that. No barrier to those moves was calculated, so the layer may block more than this shows."]}}, {"equation": "[C₄H₁₁OSi]* + Hf(NMe₂)₄ → NMe₂* + [C₄H₁₁OSi]Hf(NMe₂)₃*, where the inhibitor's group is in square brackets", "doubts": ["Some of these results are doubtful; see the notes after them."], "r²SCAN+rVV10": {"reaction_energy_eV": 0.62}, "notes_on_the_results": {"doubts": ["At 250 °C its product mostly falls back.", "Its saddle wasn't followed down to the reactants and the products."]}}]}, "HfO₂": {"note": "These take the layer as given, though r²SCAN+rVV10 doesn't show it to stay at 350 °C.", "not_searched": ["The clean face's reaction Hf(NMe₂)₄ → Hf(NMe₂)₃* + NMe₂* wasn't searched here."], "whole_molecule": {"held_by": "no bond or hydrogen bond, going by distances", "shortest_distances_Å": {"its H to an inhibitor's H": 2.1}, "height_of_its_Hf_above_the_undisturbed_layer's_highest_heavy_atom_Å": 0.5, "bader_charge_of_the_bound_molecule_e": 0.0, "binding_energy_eV": {"r²SCAN+rVV10": -0.89, "rev-vdW-DF2": -0.7, "optB88-vdW": -1.17, "HSE06-D3(BJ)": -1.02, "ωB97M-V": -1.05, "spread": "0.47 eV (53%)"}, "vibrations": "estimated", "desorption": {"log10_prefactor_per_second_at_250_C": 19.1, "log10_rate_constant_per_second": {"r²SCAN+rVV10": [9.8, 11.6, 12.8], "rev-vdW-DF2": [12.1, "at once", "at once"], "optB88-vdW": [6.5, 9.0, 10.6], "HSE06-D3(BJ)": [8.3, 10.4, 11.8], "ωB97M-V": [7.9, 10.1, 11.5], "spread": [5.6, null, null]}}}, "fastest_reaction_by_r²SCAN+rVV10_at_250_C": {"equation": "Hf(NMe₂)₄ → HfC₈H₂₄N₄(H)*, with what it took from the face in brackets", "doubts": ["Some of these results are doubtful; see the notes after them."], "sort": "a reaction in which the face's O–H bond parts", "lengths_at_its_top_Å": {"O–H, parting": 1.17, "N–H, forming": 1.36}, "reaction_energy_eV": {"r²SCAN+rVV10": -0.79, "rev-vdW-DF2": -0.58, "optB88-vdW": -1.09, "HSE06-D3(BJ)": -0.82, "ωB97M-V": -0.9, "spread": "0.51 eV (65%)"}, "vibrations": "calculated and estimated", "log10_prefactor_per_second_at_250_C": 11.2, "notes_on_the_results": {"doubts": ["By r²SCAN+rVV10 at 250 °C its product mostly falls back, so its rate rests on the assumed further step, and would be higher if that is quicker.", "Its saddle wasn't followed down to the reactants and the products.", "Its product has a HfC₈H₂₅N₄ with no bond to the face or the layer. Whether that would stay wasn't calculated."]}}, "other_reactions": [{"equation": "O–H* + Hf(NMe₂)₄ → O–Hf(NMe₂)₃* + HNMe₂", "doubts": ["Some of these results are doubtful; see the notes after them."], "r²SCAN+rVV10": {"reaction_energy_with_the_by_product_in_the_gas_eV": -0.03}, "notes_on_the_results": {"doubts": ["The search drew one of the face's own O atoms 2.0 Å up, and the energies include that. No barrier to that was calculated.", "The search drew one of the face's own O atoms 2.1 Å up in the products, and the energies include that. No barrier to that was calculated.", "Other bonds changed too, or an inhibitor was pushed up, and the energies include that."]}}, {"equation": "O–[C₃H₉Si]* + Hf(NMe₂)₄ → O–Hf(NMe₂)₃* + [C₃H₉Si]NMe₂, where the inhibitor's group is in square brackets", "doubts": ["Some of these results are doubtful; see the notes after them."], "r²SCAN+rVV10": {"reaction_energy_with_the_by_product_in_the_gas_eV": -0.22}, "notes_on_the_results": {"doubts": ["Its saddle wasn't followed down to the reactants and the products.", "Other bonds changed too, or an inhibitor was pushed up, and the energies include that."]}}]}}, "precursor_on_a_layer_with_one_molecule_missing": {"W(110)": {"note": "These take the layer as given, though r²SCAN+rVV10 doesn't show it to stay at 150 or 250 or 350 °C.", "cell": "1.48 nm², with 135 atoms in the slab and its layer, 2×2 k-points and a cutoff of 540 eV", "doubts": ["Some of these results are doubtful; see the notes after them."], "not_searched": ["No further reaction was searched, since in the learned potential the precursor reacts freely with the face itself."], "whole_molecule": {"held_by": "no bond or hydrogen bond, going by distances", "shortest_distances_Å": {"its H to the face's W": 2.5}, "height_of_its_Hf_above_the_undisturbed_layer's_highest_heavy_atom_Å": 1.2, "bader_charge_of_the_bound_molecule_e": -0.06, "binding_energy_eV": {"r²SCAN+rVV10": -1.06, "rev-vdW-DF2": -0.9, "optB88-vdW": -1.25, "spread": "0.35 eV (33%)"}, "vibrations": "estimated", "desorption": {"log10_prefactor_per_second_at_250_C": 19.1, "log10_rate_constant_per_second": {"r²SCAN+rVV10": [7.8, 11.4], "rev-vdW-DF2": [9.7, 11.5, 12.7], "optB88-vdW": [5.6, 8.2, 9.9]}}}, "fastest_reaction_by_r²SCAN+rVV10_at_250_C": {"equation": "Hf(NMe₂)₄ → C₈H₂₃HfN₄* + H*, by C–H scission", "sort": "scission of one of its C–H bonds", "lengths_at_its_top_Å": {"C–H, parting": 1.37}, "reaction_energy_eV": {"r²SCAN+rVV10": -2.21, "rev-vdW-DF2": -1.64, "optB88-vdW": -1.81, "spread": "0.57 eV (26%)"}, "vibrations": "estimated", "log10_prefactor_per_second_at_250_C": 9.6, "notes_on_the_results": {"doubts": ["The search took the layer to a lower form. Relaxed alone in r²SCAN+rVV10, it lies 0.25 eV lower for the products on the surface, and that energy counts from it. No barrier to the layer's change was calculated."]}}, "notes_on_the_results": {"doubts": ["The search took the layer to a lower form. Relaxed alone in r²SCAN+rVV10, it lies 0.05 eV lower for the bound precursor, and that energy counts from it. No barrier to the layer's change was calculated."]}}, "HfO₂": {"note": "These take the layer as given, though r²SCAN+rVV10 doesn't show it to stay at 350 °C.", "not_searched": ["The clean face's reaction Hf(NMe₂)₄ → Hf(NMe₂)₃* + NMe₂* wasn't searched here."], "whole_molecule": {"held_by": "no bond or hydrogen bond, going by distances", "shortest_distances_Å": {"its C to the face's H": 2.3}, "height_of_its_Hf_above_the_undisturbed_layer's_highest_heavy_atom_Å": 0.3, "bader_charge_of_the_bound_molecule_e": 0.01, "binding_energy_eV": {"r²SCAN+rVV10": -1.01, "rev-vdW-DF2": -0.83, "optB88-vdW": -1.26, "HSE06-D3(BJ)": -1.19, "ωB97M-V": -1.13, "spread": "0.43 eV (43%)"}, "vibrations": "estimated", "desorption": {"log10_prefactor_per_second_at_250_C": 19.1, "log10_rate_constant_per_second": {"r²SCAN+rVV10": [8.4, 10.5, 11.9], "rev-vdW-DF2": [10.6, 12.2, "at once"], "optB88-vdW": [5.4, 8.1, 9.8], "HSE06-D3(BJ)": [6.2, 8.7, 10.4], "ωB97M-V": [7.0, 9.3, 10.9], "spread": [5.2, null]}}}, "other_reactions": [{"equation": "O–[C₃H₉Si]* + Hf(NMe₂)₄ → O–Hf(NMe₂)₃* + [C₃H₉Si]NMe₂, where the inhibitor's group is in square brackets", "r²SCAN+rVV10": {"reaction_energy_with_the_by_product_in_the_gas_eV": -0.65}}, {"equation": "Hf(NMe₂)₄ → its products* (H–N formed)", "doubts": ["Some of these results are doubtful; see the notes after them."], "r²SCAN+rVV10": {"reaction_energy_eV": -1.57}, "notes_on_the_results": {"doubts": ["No barrier was found.", "At 250 °C its product mostly falls back.", "That nothing hinders its way from the gas is the learned potential's finding alone.", "Other bonds changed too, or an inhibitor was pushed up, and the energies include that."]}}]}}, "comparison": {"about": "These are calculated steps on ideal slabs, and no forecast of whether or where a film grows, even where the methods agree. A rule that we built on such steps called 22 of 50 published cases of selective deposition rightly (44%), where always saying “no selectivity” gets 25. What follows comes from the same states as the rates above. The precursor's uptake is how often an empty site gains it for at least a second. Where the bound molecule stays that long, every collision is assumed to count, less any that a calculated saddle before that state turns back. Otherwise it's the collisions times the chance of its likeliest reaction that leaves its central atom there. It has a range where a product can fall back or carry that atom off, or where the whole molecule, if it ignored its neighbours, would fill most sites but leaves within a second, as the further step that uses that state up takes a second or no time. Where r²SCAN+rVV10 has a by-product leave within that second, its calculated exit is the further step, and gives no range. By our own criterion the inhibitor stays where a lone molecule takes the layer's form within 100 s at 100 Pa, and then can't return to the gas within a second. A form that loses an H to a metal, or an acidic one to a bare metallic nitride's N or a metal's adsorbed O (whose hop to the metal is assumed), stays instead unless it's over 0.2 eV uphill in free energy, with that H adsorbed or gone as H₂ at 0.1 Pa, and always where we lack the H's energy. The layer is then taken to be complete, unless heat removes one of its molecules, or takes one over the top of a scission on a metal (other than a β hydrogen's), within a second, which may only thin it, and the precursor then has no rate. Nor has it where a form that wouldn't last crosses such a top, or loses one of two fragments other than H, sooner than it returns to the gas. Otherwise, where no form stays the surface is taken to be clean, though a few molecules may still break there, and where only another form does, whose layer wasn't calculated, the precursor has no rate. A layer is full by our own cut-off on what a further molecule gains, and a missing molecule's site is as it was before the inhibitor came. Further bonds, cross-links and reactions of a molecule's leftover ligands are left out, and only a few sorts of loss were searched. A form that has given off a by-product is assumed not to return, though on a hydroxylated oxide it might, by taking a neighbouring OH's proton.", "the_inhibitor's_fate": {"W(110)": {"r²SCAN+rVV10": ["thins or decomposes", "thins or decomposes", "thins or decomposes"], "rev-vdW-DF2": ["thins or decomposes", "thins or decomposes", "thins or decomposes"], "optB88-vdW": ["thins or decomposes", "thins or decomposes", "thins or decomposes"]}, "HfO₂": {"r²SCAN+rVV10": ["stays", "stays", "thins or decomposes"], "rev-vdW-DF2": ["reacts too slowly to stay", "reacts too slowly to stay", "reacts too slowly to stay"], "optB88-vdW": ["stays", "stays", "thins or decomposes"], "HSE06-D3(BJ)": ["stays", "stays", "thins or decomposes"], "ωB97M-V": ["stays", "stays", "stays"]}}, "log10_of_the_precursor's_uptake_on_W(110)_over_that_on_HfO₂": {"without the inhibitor": {"r²SCAN+rVV10": [0.0, 0.0, 0.0], "rev-vdW-DF2": [0.0, 0.0, 0.2], "optB88-vdW": [0.0, 0.0, 0.0], "spread": [0.0, 0.0, 0.2]}}, "at_250_C": {"without the inhibitor": "By r²SCAN+rVV10, on W(110) the precursor binds by 4.0 eV and stays, and is assumed to be taken up at every collision, which is an upper limit, as any barrier on its way in is left out. On HfO₂ the precursor is taken up by reacting (O–H* + Hf(NMe₂)₄ → O–Hf(NMe₂)₃* + HNMe₂), at about 10^4 s⁻¹. Its calculated uptake is within tenfold on the two by all 3 methods. It's over 1 s⁻¹ on both by all 3 methods."}}, "run_times": {"about": "Measured hours of all the calculations that this pair draws on, most of which other records share. A card is a GPU.", "programs": ["dft", "dft", "PET-MAD-S 1.6.0", "simple-dftd3 1.7"], "r²SCAN+rVV10": {"core_hours": 1877.68}, "rev-vdW-DF2": {"core_hours": 200.58}, "optB88-vdW": {"core_hours": 188.49}, "HSE06-D3(BJ)": {"core_hours": 11.93, "card_hours": 0.36}, "ωB97M-V": {"core_hours": 185.59, "card_hours": 0.65}, "searches, and other runs": {"core_hours": 592.42, "card_hours": 0.42}}}